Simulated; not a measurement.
{"what": "The passage of one Nb atom through monolayer 1T-HfS₂ with no defect.", "series": ["Metals through monolayer 1T-HfS₂ with no defect (the metal changes)", "Nb through openings in monolayer 1T-HfS₂ (the opening changes)", "Nb through sheets with no defect (the sheet changes)"], "method": "Plane-wave PAW DFT in our DFT code, with a smooth cutoff about 330 eV, Gaussian smearing of 0.01 eV, a dipole correction and a search for lower electronic states at each minimum and top. Structures, and every value that names no other method, are from r²SCAN+rVV10 on Γ alone, at its own lattice constant. The values of HSE06+rVV10, rev-vdW-DF2, RPBE are single points at those structures, and not their own minima or saddles. HSE06's rVV10 has our DFT code's own fitted damping. RPBE has no dispersion. Each value under energies includes the change that r²SCAN+rVV10 gave on a Γ-centred 3×3 k-mesh. The periodic cell is neutral, with one guest, and the sheet free-standing, with no substrate, metal film or field. Energies are static, with no zero-point or thermal terms, and with collinear spin and no spin–orbit coupling.", "search": "The learned potential PET-MAD-S 1.6 proposed the structures: it dropped the atom on up to ten spots of each face (or of one, where they're alike) and put it at 16 random places in the sheet, all within 2.4 Å of the cell's middle, and relaxed 4 ways through, of which 2 had their minima relaxed in DFT. The minima and tops given here were then relaxed in r²SCAN+rVV10, with every atom free and the cell fixed, the tops by a climbing elastic band. The atom was also dropped on any of the usual sites that those lacked in r²SCAN+rVV10 itself. The path is the lowest over all those hops, which may be joined through copies by symmetry. Hops that looked far lower than the highest weren't climbed. No path was tried on which the atom stays behind in place of one of the sheet's, so a lower route may exist.", "lab_check": "The barriers are unchecked, as we found no measured one for a metal's passage through a known opening. Against related measurements, mostly on supported sheets or bulk crystals, r²SCAN+rVV10 missed two of our marks. Taking a top under the free atom's energy plus 0.3 eV as passable, it gave 4 of 5 reported outcomes (3 of them inferred with DFT's help), but not the only one that was blocked, Au at bilayer silica. For K on graphene it gave a binding 46% (0.46 eV) stronger, and a height just over 7% lower, than those on graphite, against marks of 25% and 7%. It met our marks on 6 bond lengths in graphene's holes (1.2% off on average; 4 are EXAFS fits of N-doped carbon powders) and on adatoms' sites and magnetism (5 of 6 right, but not Co's site).", "known_errors": "The search can miss a lower path or minimum. A second one, with other random starts and twice the effort, moved 5 of 58 random cases' barriers by over 0.1 eV: one down by 0.4 eV (53%), and four up by 8 to 14%. Another learned potential led DFT to a barrier over 0.1 eV lower in 2 of 27 (by 4 to 5%), and to such a deeper minimum in 1 of 28 (by 7% of its binding). Cells about twice as large moved 10 barriers by 0.05 eV on average (1.5% of their mean, but 45% of the smallest), and their binding energies by up to 7%, though the cases that depend most on the k-mesh weren't among them. In 4 cases VASP, on the same structures, differed by up to 0.02 eV in the barrier (at most 8%) and up to 0.13 eV in the binding energy (29% of that one).", "definitions": "A minimum counts if the guest has pulled none of the sheet's atoms from its place, or else only where no other was found. A landing is the lowest such one that an atom dropped from that side relaxed into, which can lie within the sheet, or at which the proposed paths stopped at over 1.9 Å from the middle on that side, if the way from there has the same top. A barrier is the path's top over that landing, so it leaves out the energy to get away again afterwards. The binding energy is the free atom's and the empty sheet's, less that of the deepest minimum that counts, which needn't lie on the path. A height is over the sheet's middle plane, as that lies about the atom. The solid metal is bcc Nb.", "doubts": ["Some of these results are doubtful; see the notes after them."], "empty_sheet": {"cell": "Hf16S32", "unstrained_lattice_constant_A": 3.633, "faces_are_alike": true, "widest_straight_channel_radius_to_the_nuclei_A": 1.21, "cell_moment_muB": {"r²SCAN+rVV10": 0.0, "HSE06+rVV10": 0.0, "rev-vdW-DF2": 0.0, "RPBE": 0.0}, "highest_filled_and_lowest_empty_level_from_the_upper_vacuum_eV": {"r²SCAN+rVV10": [-6.69, -5.09], "HSE06+rVV10": [-7.04, -4.94]}}, "free_atom_moment_muB": {"r²SCAN+rVV10": 5.0, "HSE06+rVV10": 5.0, "rev-vdW-DF2": 5.0, "RPBE": 5.0}, "energies": {"barrier_from_above_eV": {"r²SCAN+rVV10": 3.1, "HSE06+rVV10": 3.17, "rev-vdW-DF2": 2.69, "RPBE": 2.81}, "binding_energy_eV": {"r²SCAN+rVV10": 4.44, "HSE06+rVV10": 4.51, "rev-vdW-DF2": 5.27, "RPBE": 4.33}, "top_over_the_free_atom_eV": {"r²SCAN+rVV10": -1.34, "HSE06+rVV10": -1.33, "rev-vdW-DF2": -2.58, "RPBE": -1.52}, "deepest_minimum_over_the_solid_metal_eV": {"r²SCAN+rVV10": 2.32}, "top_over_the_solid_metal_eV": {"r²SCAN+rVV10": 5.42}}, "agreement": {"barrier_from_above": "The 4 functionals span 0.48 eV (15% of r²SCAN+rVV10's value), and agree on the sign.", "binding_energy": "The 4 functionals span 0.94 eV (21% of r²SCAN+rVV10's value), and agree on the sign.", "top_over_the_free_atom": "The 4 functionals span 1.25 eV (93% of r²SCAN+rVV10's value), and agree on the sign."}, "rates": {"about": "log₁₀ of the passages a second of an atom at the upper landing, by Arrhenius's law with an assumed, and not calculated, attempt frequency of 10¹³ per second. It leaves out getting away on the far side, and the atom's leaving by easier ways.", "at_100_C": {"r²SCAN+rVV10": -28.9, "HSE06+rVV10": -29.8, "rev-vdW-DF2": -23.3, "RPBE": -25.0, "spread_in_decades": 6.5}, "at_400_C": {"r²SCAN+rVV10": -10.2, "HSE06+rVV10": -10.7, "rev-vdW-DF2": -7.1, "RPBE": -8.0, "spread_in_decades": 3.6}}, "landing_from_above": {"height_A": 2.32, "nearest_neighbours_A": {"S": [2.35, 2.35, 2.36], "Hf": [3.01, 3.01, 3.21]}, "guest_hirshfeld_moment_muB": 0.58, "guest_bader_charge_e": 1.09, "largest_move_of_a_sheet_atom_A": 0.19, "cell_moment_muB": {"r²SCAN+rVV10": 1.0, "HSE06+rVV10": 1.0, "rev-vdW-DF2": 1.0, "RPBE": 1.0}, "highest_filled_and_lowest_empty_level_from_the_upper_vacuum_eV": {"r²SCAN+rVV10": [-5.28, -4.9], "HSE06+rVV10": [-5.49, -4.72]}}, "top_of_the_path": {"height_A": 0.35, "nearest_neighbours_A": {"S": [2.36, 2.53, 2.56, 2.58, 2.71], "Hf": [2.69, 2.79, 3.14, 3.33]}, "guest_hirshfeld_moment_muB": 0.64, "guest_bader_charge_e": 1.23, "sheet_bonds_opened": ["Hf–S from 2.54 to 3.66 Å", "Hf–S from 2.54 to 4.25 Å", "Hf–S from 2.54 to 3.93 Å"], "largest_move_of_a_sheet_atom_A": 1.39, "cell_moment_muB": {"r²SCAN+rVV10": 1.0, "HSE06+rVV10": 1.0, "rev-vdW-DF2": 1.0, "RPBE": 1.0}, "highest_filled_and_lowest_empty_level_from_the_upper_vacuum_eV": {"r²SCAN+rVV10": [-5.31, -5.01], "HSE06+rVV10": [-5.49, -4.88]}, "energy_of_bending_the_sheet_alone_eV": 5.99}, "path": {"about": "From above to below, in r²SCAN+rVV10, without the finer mesh. Energies count from the landing from above, and the images' include the smearing's entropy.", "steps": [{"minimum_eV": 0.0, "height_A": 2.32, "nearest_neighbours_A": {"S": [2.35, 2.35, 2.36], "Hf": [3.01, 3.01, 3.21]}}, {"hop": "climbed", "top_eV": 2.9, "images_height_A": [2.32, 2.22, 2.0, 1.3, 1.28, 0.98, 0.77, 0.35, 0.0], "images_eV": [0.0, 0.79, 0.97, 0.9, 1.45, 2.54, 2.5, 2.9, 2.46], "images_cell_moment_muB": [1.0, 1.0, 1.0, 1.0, 1.0, 1.0, 1.0, 1.0, 1.0], "its_dips_relaxed": [{"minimum_eV": 0.89, "height_A": 1.3, "nearest_neighbours_A": {"S": [2.29, 2.47, 2.48, 2.68], "Hf": [2.88, 2.88, 3.18, 3.49]}}]}, {"minimum_eV": 2.46, "height_A": 0.0, "nearest_neighbours_A": {"S": [2.53, 2.53, 2.66, 2.67, 2.79, 2.79], "Hf": [2.65, 2.66, 3.18, 3.19]}}, {"hop": "a copy of another by symmetry", "top_eV": 2.9, "images_height_A": [-0.0, -0.35, -0.77, -0.98, -1.28, -1.3, -2.0, -2.22, -2.32], "images_eV": [2.46, 2.9, 2.5, 2.54, 1.45, 0.9, 0.97, 0.79, 0.0], "images_cell_moment_muB": [1.0, 1.0, 1.0, 1.0, 1.0, 1.0, 1.0, 1.0, 1.0], "its_dips_relaxed": [{"minimum_eV": 0.89, "height_A": -1.3, "nearest_neighbours_A": {"S": [2.29, 2.47, 2.48, 2.68], "Hf": [2.88, 2.88, 3.18, 3.49]}}]}, {"minimum_eV": 0.0, "height_A": -2.32, "nearest_neighbours_A": {"S": [2.35, 2.35, 2.36], "Hf": [3.01, 3.01, 3.21]}}], "higher_paths_tops_eV": [3.0, 3.0]}, "structures": {"about": "Cartesian positions in Å, from r²SCAN+rVV10, of the guest and of 24 of the sheet's atoms about its way.", "cell": [[14.533, 0.0, 0.0], [-7.267, 12.586, 0.0], [0.0, 0.0, 17.0]], "empty": ["Hf -0.91 1.57 0.00", "S 0.91 0.52 1.44", "S -0.91 -0.52 -1.44", "S -0.91 3.67 1.44", "S -2.72 2.62 -1.44", "Hf 0.91 -1.57 0.00", "S 2.73 -2.62 1.44", "S 0.91 -3.67 -1.44", "Hf 2.72 1.57 0.00", "S 4.54 0.53 1.44", "S 2.73 -0.52 -1.44", "Hf 0.91 4.72 0.00", "S 2.72 3.67 1.44", "S 0.91 2.62 -1.44", "Hf 4.54 -1.57 0.00", "S 4.54 2.62 -1.44", "S -4.54 -2.62 1.44", "Hf -4.54 1.57 0.00", "S -2.73 0.53 1.44", "S -4.54 -0.52 -1.44", "Hf -0.91 -4.72 0.00", "Hf -2.72 -1.57 0.00", "S -0.91 -2.62 1.44", "S -2.72 -3.67 -1.44"], "landing_from_above": ["Nb -0.86 -0.50 2.29", "Hf -0.90 1.48 0.03", "S 1.06 0.61 1.50", "S -0.89 -0.51 -1.53", "S -0.90 3.63 1.46", "S -2.70 2.62 -1.43", "Hf 0.84 -1.52 0.03", "S 2.69 -2.60 1.46", "S 0.92 -3.65 -1.43", "Hf 2.73 1.58 -0.09", "S 4.55 0.54 1.43", "S 2.72 -0.54 -1.45", "Hf 0.90 4.68 0.00", "S 2.74 3.67 1.43", "S 0.89 2.63 -1.45", "Hf 4.51 -1.56 0.00", "S 4.56 2.63 -1.47", "S -4.50 -2.59 1.42", "Hf -4.57 1.61 -0.06", "S -2.83 0.54 1.51", "S -4.54 -0.52 -1.45", "Hf -0.89 -4.76 -0.06", "Hf -2.72 -1.57 -0.10", "S -0.95 -2.72 1.51", "S -2.72 -3.67 -1.45"], "top_of_the_path": ["Nb -0.26 0.10 0.45", "Hf -1.59 2.39 0.90", "S 1.23 0.48 2.24", "S -0.81 -0.72 -1.88", "S -1.01 4.42 2.00", "S -2.64 2.71 -1.29", "Hf 1.05 -2.04 -0.77", "S 2.58 -2.68 1.10", "S 0.92 -4.12 -1.92", "Hf 2.72 1.58 0.62", "S 4.69 0.38 1.61", "S 2.69 -0.25 -1.27", "Hf 0.86 4.77 0.34", "S 2.78 3.83 1.76", "S 0.50 2.34 -0.53", "Hf 4.54 -1.58 -0.06", "S 4.38 2.57 -1.17", "S -4.42 -2.59 1.18", "Hf -4.61 1.55 -0.20", "S -2.69 0.24 1.29", "S -4.59 -0.48 -1.69", "Hf -0.91 -4.82 -0.17", "Hf -2.67 -1.65 -0.52", "S -0.73 -2.51 0.99", "S -2.73 -3.88 -1.69"]}, "notes_on_the_results": {"doubts": ["The finer k-mesh moved r²SCAN+rVV10's binding energy from 4.87 to 4.44 eV, so it probably depends on the cell's size too."]}, "run_times": ["relaxation with r²SCAN+rVV10 in our DFT code (3 atoms): 8 s on 8 vCPUs (AMD EPYC).", "starting structures, relaxed by the learned potential PET-MAD-S 1.6 (48 atoms): 26 s on 4 vCPUs (AMD EPYC).", "r²SCAN+rVV10 relaxations in our DFT code, with searches for lower electronic states, 13 runs (48 to 49 atoms): 41 to 701 s each on 16 vCPUs (AMD EPYC, Intel Xeon).", "a search for resting places and paths, by the learned potential PET-MAD-S 1.6 (49 atoms): 806 s on 8 vCPUs (AMD EPYC).", "r²SCAN+rVV10 climbing elastic band in our DFT code, with a search for lower electronic states at its top, 6 runs (49 atoms): 692 to 1,211 s each on 16 vCPUs (AMD EPYC).", "single points in our DFT code, with searches for lower electronic states, by r²SCAN+rVV10, rev-vdW-DF2, RPBE, 4 runs (1 to 49 atoms): 87 to 384 s each on 16 vCPUs (AMD EPYC).", "HSE06+rVV10 single point in our DFT code, started from r²SCAN+rVV10's, with searches for lower electronic states, 2 runs (49 atoms): 25 to 28 s each on one H100.", "single points in our DFT code, with searches for lower electronic states, by r²SCAN+rVV10 (48 atoms): 107 s on 16 vCPUs (AMD EPYC).", "HSE06+rVV10 single point in our DFT code, started from r²SCAN+rVV10's, with searches for lower electronic states, 2 runs (1 to 48 atoms): 16 to 24 s each on one H200.", "r²SCAN+rVV10 relaxation of the solid metal in our DFT code (1 atoms): 13 s on 8 vCPUs (AMD EPYC)."]}